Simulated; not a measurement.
{"material": "amorphous SiO₂/largely crystalline HfO₂ with an oxide layer of 75% Be and 25% Ce", "family": "dipole layers between amorphous silica and largely crystalline hafnia", "design": {"dopant": "Be", "codopant": "Ce", "share": 25}, "added_cations_1e14_per_cm2": {"Be": 5.44, "Ce": 1.81}, "method": "Learned potentials made this structure. NEP89 quenched the two films, and PET-MAD relaxed them, and then, with every mass set to 25 u, melted the middle of the stack at 5000 K, held it at 3200 K for 4.5 ps, cooled it to 1400 K in 9 ps and then to 100 K, and relaxed it. r²SCAN at 500 eV (PAW, Γ point, dipole correction) then relaxed it for up to 12 steps, towards 0.12 eV/Å. Atoms tagged 0 stayed where the potentials put them, and those tagged 2 moved as one body. The undoped stacks' and crystalline oxides' values were calculated beforehand in the DFT code, with the same PAW files. A threshold shift is the vacuum step of a blank, which is the same stack with a layer of HfO₂, less this stack's.", "check_against_measurements": "This method missed its check: for six elements, differences between mean shifts were 0.32 V off, where 0.25 was allowed and predicting no change gives 0.44. That supports a large change's direction, and not its size. The other quantities are unchecked. No measured shift was compared for Be. No measured shift was compared for Ce.", "limits": "There is no silicon channel, gate metal or fixed charge, and the layer was put at the interface by hand. The potentials have no explicit long-range electrostatics. PET-MAD's energies favour large dipoles more than r²SCAN's do, so it probably exaggerates differences between layers. The slab's free faces can set its gap. The melt's height is fixed by an assumed volume for each oxide, which the added thickness mostly repeats.", "note": "This is one small glass. Its step scatters from glass to glass by 0.6 to 1.2 V, depending on the layer, so only the mean of many is a prediction. A state's shares are as the DFT code divides it among the atoms, and another division would give other shares.", "zero_of_the_shifts": "The blank only adds HfO₂ to HfO₂, which should shift nothing, yet its vacuum step lies 0.26 ± 0.05 V from that of the stack with no layer, for an unknown cause. So the zero of these shifts is unsure by about that much, and those from the blank were mostly more negative than the measured ones. This layer's mean shift is negative from the blank and positive from the stack with no layer, so the calculation doesn't show which way it moves a threshold.", "threshold_shift_of_all_cells_V": {"mean": -0.1, "standard_error": 0.067, "cells": 124, "mean_from_the_stack_with_no_layer": 0.153}, "r2SCAN": {"vacuum_step_hafnia_less_silica_eV": -1.019, "slab_gap_eV": 1.09, "highest_filled_state_shares": {"Si": 0.0, "O": 0.96, "Hf": 0.04, "Be": 0.0, "Ce": 0.0}, "lowest_empty_state_shares": {"Si": 0.0, "O": 0.04, "Hf": 0.0, "Be": 0.0, "Ce": 0.96}, "threshold_shift_V": 0.058, "largest_force_left_eV_per_angstrom": 0.066, "dopants": {"Be": {"effective_coordination_number": 3.27, "oxygen_bond_angstrom": 1.565, "share_of_its_oxygens_on_Si": 0.41, "share_of_its_oxygens_on_Hf": 0.82}, "Ce": {"effective_coordination_number": 4.42, "oxygen_bond_angstrom": 2.198, "share_of_its_oxygens_on_Si": 0.42, "share_of_its_oxygens_on_Hf": 0.75}}, "Si_O_Si_bridges": 40, "oxygens_on_one_Si": 16, "O_O_bonds": 0}, "structure_from_the_learned_potentials": {"cell_angstrom": [10.5, 10.5, 28.0], "elements": "Si O Si O O Si Si O Si O O O O Si O Si O O O O Si O Si O O Si Si Si O O O O Si O O Si O O O Si O O O Si O Si O O O O O O O Si Si O O O O O O O Si Si Si O Si O O Si O O Hf Hf Hf Hf Hf O O O Hf Hf O Hf Hf O O O O O O Hf O O O O O O Hf Hf O Hf O O O O O O Hf O O O Hf O Hf O Hf Hf O O O O O Hf O Hf O O O O O Hf Hf O Hf Hf O O O O O O O O Be Be Be Be O O O Ce O O Be O Be O Ce O O O", "tags": "111100101001000000000101111000010101001010100010101100110001111111110011222122222111221121121212111112121112121222121121221212121221122121112122111111111111111111", "positions_angstrom": [[7.258, 4.762, 9.169], [0.738, 0.297, 13.636], [10.335, 10.091, 12.432], [8.226, 7.257, 14.162], [0.617, 8.298, 5.799], [5.634, 7.336, 8.48], [3.835, 0.662, 16.099], [6.863, 6.361, 8.929], [9.714, 7.977, 14.287], [8.092, 10.269, 7.875], [0.619, 5.64, 5.935], [4.932, 8.067, 9.773], [3.835, 1.949, 5.309], [0.667, 4.243, 6.765], [4.625, 6.351, 7.654], [8.202, 0.136, 6.281], [4.425, 3.103, 7.55], [7.179, 9.641, 5.469], [0.771, 4.534, 8.363], [8.822, 2.155, 8.509], [4.677, 1.736, 8.389], [6.368, 3.86, 10.222], [8.435, 2.931, 7.143], [2.399, 8.939, 9.474], [2.699, 1.954, 12.088], [3.17, 6.376, 11.596], [3.122, 1.251, 10.713], [1.352, 7.004, 6.395], [7.817, 1.752, 6.158], [5.42, 7.312, 5.307], [9.778, 3.491, 6.443], [0.308, 9.978, 10.847], [3.579, 0.453, 5.952], [6.465, 1.476, 11.834], [2.006, 3.444, 6.332], [3.67, 8.864, 10.449], [9.753, 10.49, 5.8], [1.272, 7.04, 8.028], [3.178, 8.001, 11.728], [5.799, 8.831, 5.874], [3.952, 10.356, 10.986], [2.869, 7.014, 5.846], [10.145, 8.518, 12.813], [7.788, 0.97, 8.924], [6.238, 1.427, 8.713], [0.658, 9.84, 6.297], [8.732, 4.779, 9.829], [2.009, 0.063, 5.742], [0.104, 6.405, 10.282], [0.725, 9.852, 7.906], [8.033, 0.209, 10.281], [1.067, 9.527, 16.85], [3.978, 0.544, 7.53], [3.627, 3.347, 6.154], [9.298, 5.747, 10.986], [1.883, 1.004, 9.682], [5.976, 8.555, 7.467], [4.214, 4.76, 5.556], [7.401, 4.099, 7.666], [9.94, 4.922, 12.289], [4.754, 6.097, 12.016], [4.11, 2.15, 9.84], [6.436, 3.117, 11.727], [1.22, 5.919, 9.199], [7.487, 0.218, 11.788], [2.104, 5.81, 12.673], [1.209, 10.046, 9.457], [7.77, 3.593, 12.432], [4.566, 9.791, 5.391], [4.319, 6.324, 6.051], [8.893, 0.368, 12.6], [2.616, 5.861, 10.109], [6.823, 4.371, 21.161], [9.41, 2.618, 22.259], [4.16, 9.62, 22.252], [1.914, 5.638, 15.094], [9.413, 9.618, 22.257], [8.264, 0.872, 22.685], [5.414, 6.119, 20.676], [2.692, 6.12, 20.872], [1.576, 4.371, 21.163], [5.169, 6.279, 15.498], [2.425, 4.089, 16.39], [1.796, 2.628, 17.98], [9.41, 6.117, 22.259], [5.454, 4.374, 22.636], [9.28, 7.486, 18.423], [1.35, 4.329, 18.989], [0.204, 7.873, 22.625], [4.448, 5.729, 17.218], [3.549, 9.614, 15.697], [1.577, 7.872, 21.156], [9.469, 9.348, 15.17], [8.262, 4.371, 22.687], [4.001, 4.946, 14.438], [0.203, 4.366, 22.633], [5.101, 3.52, 12.589], [3.896, 3.184, 18.152], [2.505, 8.166, 17.123], [0.237, 0.537, 15.609], [6.609, 0.847, 19.074], [6.826, 7.866, 21.157], [9.265, 0.141, 17.406], [2.69, 2.623, 20.876], [4.642, 1.414, 14.91], [7.156, 2.554, 16.901], [9.023, 1.629, 15.163], [0.165, 2.613, 20.677], [5.803, 2.621, 18.49], [7.944, 6.117, 20.865], [6.671, 7.85, 19.041], [5.411, 2.629, 20.676], [6.827, 0.871, 21.158], [2.689, 9.622, 20.864], [10.485, 9.633, 18.578], [5.453, 0.872, 22.624], [6.661, 7.396, 12.714], [5.611, 9.545, 18.557], [8.264, 7.864, 22.685], [1.257, 3.983, 14.011], [7.939, 2.623, 20.871], [3.013, 7.875, 22.683], [5.386, 8.015, 14.319], [4.16, 2.622, 22.262], [3.941, 8.617, 18.292], [1.574, 0.871, 21.158], [1.293, 0.819, 18.935], [3.013, 0.869, 22.683], [1.323, 7.958, 18.969], [0.162, 9.622, 20.672], [5.454, 7.871, 22.628], [7.582, 6.22, 18.27], [8.907, 3.382, 16.382], [3.013, 4.374, 22.693], [4.162, 6.122, 22.261], [0.279, 6.089, 18.544], [5.412, 9.617, 20.669], [6.584, 9.272, 16.784], [6.396, 5.614, 13.917], [6.75, 4.403, 18.97], [0.169, 6.116, 20.679], [4.71, 0.76, 17.462], [0.204, 0.866, 22.631], [7.936, 9.618, 20.875], [4.031, 8.536, 14.737], [0.899, 4.852, 12.777], [5.09, 4.981, 13.129], [3.619, 4.486, 17.325], [7.09, 6.111, 16.336], [6.8, 9.324, 12.251], [9.248, 4.934, 17.746], [7.531, 0.27, 15.929], [8.741, 4.551, 14.767], [3.214, 7.293, 15.299], [7.78, 5.835, 14.856], [0.288, 6.859, 14.74], [8.827, 4.214, 13.228], [1.487, 6.394, 16.987], [3.216, 2.778, 13.948], [8.074, 6.656, 11.518], [0.156, 2.48, 16.838], [2.331, 1.358, 16.12]]}, "structure_after_r2SCAN": {"cell_angstrom": [10.5, 10.5, 28.0], "elements": "Si O Si O O Si Si O Si O O O O Si O Si O O O O Si O Si O O Si Si Si O O O O Si O O Si O O O Si O O O Si O Si O O O O O O O Si Si O O O O O O O Si Si Si O Si O O Si O O Hf Hf Hf Hf Hf O O O Hf Hf O Hf Hf O O O O O O Hf O O O O O O Hf Hf O Hf O O O O O O Hf O O O Hf O Hf O Hf Hf O O O O O Hf O Hf O O O O O Hf Hf O Hf Hf O O O O O O O O Be Be Be Be O O O Ce O O Be O Be O Ce O O O", "tags": "111100101001000000000101111000010101001010100010101100110001111111110011222122222111221121121212111112121112121222121121221212121221122121112122111111111111111111", "positions_angstrom": [[7.258, 4.758, 9.16], [0.738, 0.159, 13.543], [10.308, 9.97, 12.361], [8.203, 7.131, 14.076], [0.617, 8.298, 5.799], [5.634, 7.336, 8.48], [3.814, 0.482, 15.971], [6.863, 6.361, 8.929], [9.693, 7.837, 14.171], [8.092, 10.269, 7.875], [0.619, 5.64, 5.935], [4.94, 8.053, 9.784], [3.835, 1.949, 5.309], [0.667, 4.243, 6.765], [4.625, 6.351, 7.654], [8.202, 0.136, 6.281], [4.425, 3.103, 7.55], [7.179, 9.641, 5.469], [0.771, 4.534, 8.363], [8.822, 2.155, 8.509], [4.677, 1.736, 8.389], [6.376, 3.837, 10.199], [8.435, 2.931, 7.143], [2.412, 8.911, 9.468], [2.661, 1.924, 12.065], [3.173, 6.301, 11.539], [3.115, 1.214, 10.707], [1.352, 7.004, 6.395], [7.817, 1.752, 6.158], [5.42, 7.312, 5.307], [9.778, 3.491, 6.443], [0.274, 9.91, 10.783], [3.579, 0.453, 5.952], [6.442, 1.377, 11.78], [2.006, 3.444, 6.332], [3.665, 8.826, 10.462], [9.753, 10.49, 5.8], [1.272, 7.04, 8.028], [3.175, 7.926, 11.718], [5.799, 8.831, 5.874], [3.926, 10.316, 11.014], [2.869, 7.014, 5.846], [10.125, 8.389, 12.701], [7.788, 0.97, 8.924], [6.238, 1.427, 8.713], [0.658, 9.84, 6.297], [8.75, 4.76, 9.773], [2.009, 0.063, 5.742], [0.123, 6.398, 10.268], [0.725, 9.852, 7.906], [8.047, 0.17, 10.253], [1.033, 9.362, 16.708], [3.978, 0.544, 7.53], [3.627, 3.347, 6.154], [9.315, 5.714, 10.936], [1.881, 0.968, 9.68], [5.976, 8.555, 7.467], [4.214, 4.76, 5.556], [7.401, 4.099, 7.666], [9.939, 4.846, 12.21], [4.749, 5.998, 11.933], [4.11, 2.117, 9.848], [6.443, 3.021, 11.668], [1.226, 5.909, 9.179], [7.469, 0.122, 11.742], [2.105, 5.696, 12.591], [1.215, 10.012, 9.44], [7.798, 3.45, 12.36], [4.566, 9.791, 5.391], [4.319, 6.324, 6.051], [8.863, 0.228, 12.575], [2.633, 5.825, 10.048], [6.778, 4.163, 20.992], [9.365, 2.41, 22.091], [4.115, 9.412, 22.084], [1.898, 5.503, 14.961], [9.368, 9.41, 22.088], [8.218, 0.663, 22.516], [5.369, 5.911, 20.508], [2.647, 5.912, 20.703], [1.531, 4.163, 20.995], [5.172, 6.15, 15.395], [2.443, 3.888, 16.187], [1.785, 2.423, 17.858], [9.364, 5.909, 22.09], [5.409, 4.166, 22.467], [9.252, 7.289, 18.272], [1.335, 4.134, 18.819], [0.159, 7.665, 22.457], [4.423, 5.524, 17.062], [3.498, 9.458, 15.539], [1.532, 7.663, 20.987], [9.464, 9.208, 15.054], [8.217, 4.163, 22.519], [4.0, 4.824, 14.316], [0.158, 4.158, 22.465], [5.104, 3.41, 12.518], [3.872, 2.982, 17.983], [2.455, 7.993, 16.983], [0.246, 0.396, 15.498], [6.586, 0.637, 18.901], [6.78, 7.658, 20.989], [9.225, -0.012, 17.282], [2.644, 2.415, 20.707], [4.643, 1.268, 14.822], [7.134, 2.359, 16.754], [9.009, 1.471, 15.035], [0.12, 2.405, 20.509], [5.777, 2.416, 18.342], [7.899, 5.909, 20.697], [6.638, 7.656, 18.869], [5.366, 2.421, 20.508], [6.782, 0.663, 20.989], [2.644, 9.414, 20.696], [10.437, 9.432, 18.427], [5.408, 0.664, 22.456], [6.632, 7.291, 12.625], [5.572, 9.344, 18.402], [8.218, 7.656, 22.516], [1.241, 3.84, 13.872], [7.894, 2.414, 20.702], [2.968, 7.666, 22.514], [5.36, 7.89, 14.208], [4.115, 2.414, 22.093], [3.922, 8.385, 18.118], [1.529, 0.662, 20.989], [1.262, 0.616, 18.778], [2.968, 0.661, 22.515], [1.29, 7.769, 18.806], [0.117, 9.414, 20.503], [5.409, 7.663, 22.46], [7.562, 6.019, 18.155], [8.882, 3.2, 16.254], [2.968, 4.166, 22.524], [4.117, 5.913, 22.093], [0.253, 5.885, 18.392], [5.367, 9.408, 20.5], [6.533, 9.106, 16.611], [6.39, 5.488, 13.811], [6.72, 4.189, 18.816], [0.124, 5.908, 20.51], [4.642, 0.548, 17.356], [0.158, 0.658, 22.463], [7.891, 9.41, 20.707], [3.989, 8.376, 14.604], [0.902, 4.727, 12.659], [5.08, 4.869, 13.036], [3.605, 4.28, 17.159], [7.08, 5.957, 16.224], [6.766, 9.23, 12.175], [9.22, 4.728, 17.631], [7.545, 0.088, 15.802], [8.734, 4.42, 14.673], [3.189, 7.135, 15.165], [7.761, 5.701, 14.752], [0.276, 6.732, 14.623], [8.845, 4.111, 13.136], [1.468, 6.19, 16.848], [3.228, 2.694, 13.926], [8.079, 6.604, 11.452], [0.149, 2.315, 16.695], [2.32, 1.193, 15.99]]}, "run_times": ["melt and quench of 2 cells with the learned potential PET-MAD, 64 runs (162 atoms): 1,854 to 4,591 s each on 4 vCPUs (AMD EPYC, Intel Xeon).", "r²SCAN relaxation, 128 runs (162 atoms): 320 to 6,192 s each on 16 vCPUs (AMD EPYC, Intel Xeon).", "HSE06 single point, 4 runs (162 atoms): 455 to 1,738 s each on 16 vCPUs (AMD EPYC, Intel Xeon)."]}